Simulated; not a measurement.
{"formula": "Pd4Pt4Te", "space_group": "I4/mmm", "property": "orbital make-up of the electronic states", "method": {"name": "r²SCAN, with Löwdin's projections of the states", "program": "our DFT code", "known_error": "In our tests on 61 crystals, our DFT code and VASP agreed within 0.05 eV on a centre and 1 point on a share nine times in ten, but another choice of orbitals often changes a share by 10 to 60% of itself, and typically moves a centre by 0.1 eV, or by 0.3 for an early metal's d and 0.7 for a metal's p."}, "notes": ["Our DFT code projects the states on free atoms' orbitals, made orthogonal by Löwdin's method, and our own script averages over energy, so counts and shares are approximate.", "A shell's centre is the mean energy of the middle 80% of its filled states, over all its element's atoms, and its marks are the means around their 10% and 90% points. Its count includes its share of the bonds, so a formally empty shell has one too.", "Energies are from the Fermi level, and states are counted down to −12 eV, or −17 for Te 5s and Te 5p. A shell may have gaps between its marks, so its centre is a mean and needn't be a level. Weight in a distant band can pull a mark far out, and the centre too.", "Densities of states are of both spins, and are converged to about 5%, except beside narrow peaks and in dips. Those at the Fermi level are averaged over about 0.1 eV, so beside a steep edge they take in its tail.", "The rest of the states lies in shells that aren't named, such as most elements' outer s, or in no orbital, as between the atoms. Most metals' empty p shells aren't projected on, so their neighbours' counts and shares take in part of that weight.", "These states are calculated without spin–orbit coupling, which would split Pt 5d and Te 5p."], "values": {"filled_shells": {"Pd 4d": {"electrons_per_atom": 9.3, "centre_eV": -2.8, "lower_mark_eV": -5.2, "upper_mark_eV": -0.8}, "Pt 5d": {"electrons_per_atom": 9.0, "centre_eV": -3.08, "lower_mark_eV": -5.5, "upper_mark_eV": -0.6}, "Te 5s": {"electrons_per_atom": 1.8, "centre_eV": -12.51, "lower_mark_eV": -13.8, "upper_mark_eV": -2.3}, "Te 5p": {"electrons_per_atom": 3.6, "centre_eV": -5.93, "lower_mark_eV": -7.4, "upper_mark_eV": -2.2}}, "states_at_the_fermi_level_per_eV_per_atom": 0.87, "mean_states_per_eV_per_atom_in_ranges_from_the_fermi_level": {"−1.5 to 0 eV": 1.42, "−0.3 to 0 eV": 1.11, "0 to 0.3 eV": 0.74, "0 to 1.5 eV": 0.48}, "shares_at_the_fermi_level_percent": {"Pt 5d": 54, "Pd 4d": 35, "Te 5p": 3, "Te 5s": 1, "the rest": 7}, "states_at_the_fermi_level_per_eV_per_atom_of_its_element": {"Pd 4d": 0.68, "Pt 5d": 1.06, "Te 5s": 0.086, "Te 5p": 0.23}}, "structure": {"cell": {"a": 8.432, "c": 3.975}, "sites": [["Pd", "8h", 0.3325, 0.3325, 0], ["Pt", "8i", 0.3353, 0, 0], ["Te", "2a", 0, 0, 0]], "relaxed_in": "r²SCAN", "starting_structure": "a calculated one from the Alexandria database"}, "ground_state": {"method": "r²SCAN", "program": "our DFT code", "energy_above_hull_meV_per_atom": 48, "magnetic_order": "none"}, "notes_on_the_results": {"notes": ["Within 1.5 eV of the Fermi level the density of states, per eV and atom and averaged over about 0.1 eV, is highest (1.91) at −1.00 eV. Within 1.5 eV of the Fermi level it is lowest (0.28) at the upper end of that range."]}, "run_times": {"this_property": ["Our DFT code, r²SCAN single point with density of states (9 atoms, 10×10×10 k-mesh, 18×18×18 k-mesh for the density of states): 39 s on 16 vCPUs (AMD EPYC)."]}}